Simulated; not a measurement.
{"formula": "Sr7H12Br2", "space_group": "P-6", "property": "large polarons", "method": {"name": "r²SCAN, by Fröhlich's model and Feynman's solution of it, from the band masses, the Born charges and the vibrations at Γ", "program": "dft", "known_error": "In our tests on six simple semiconductors and halides, the electrons' coupling lay within 20% of the value that follows from measurements in five (listed by Devreese, arXiv:cond-mat/0004497) and was half of it in CuCl (whose measured phonon we took from memory), and holes, edges of d or f bands and compounds of Pb, Bi or Po weren't tested."}, "notes": ["Spin–orbit coupling is left out. Where an edge is made of the levels of Br, other than s levels, it can change that carrier's mass severalfold, and the other values change with the mass.", "Masses are in electron masses, at the polar phonons' energy from each band edge, and α is the Fröhlich coupling. The model leaves out short-range forces, which can trap a carrier whatever its α.", "Here k is in the reciprocal vectors of the cell that is given.", "The remaining notes are on the crystal's structure and ground state.", "The gap in r²SCAN is typically 20 to 30% too narrow, by our tests."], "values": {"electron_frohlich_coupling": 3.86, "electron_polaron_binding_meV": 342, "electron_polaron_mass_m_e": 8.6, "hole_frohlich_coupling": 4.25, "hole_polaron_binding_meV": 377, "hole_polaron_mass_m_e": null, "mean_longitudinal_polar_phonon_meV": 84}, "structure": {"cell": {"a": 10.047, "c": 4.003}, "sites": [["Sr", "1a", 0, 0, 0], ["Sr", "3j", 0.4079, 0.1001, 0], ["Sr", "3k", 0.1098, 0.7169, 0.5], ["H", "3j", 0.121, 0.2746, 0], ["H", "3j", 0.4236, 0.3622, 0], ["H", "3k", 0.0501, 0.4396, 0.5], ["H", "3k", 0.2135, 0.1088, 0.5], ["Br", "1c", "1/3", "2/3", 0], ["Br", "1f", "2/3", "1/3", 0.5]], "relaxed_in": "r²SCAN", "starting_structure": "a calculated one from the Materials Project"}, "ground_state": {"method": "r²SCAN", "program": "dft", "energy_above_hull_meV_per_atom": 0, "magnetic_order": "none"}, "notes_on_the_results": {"notes": ["ε∞ is 3.77 and ε₀ is 9.52, and 1/ε∞ − 1/ε₀, as a mean over directions, is 0.160. The longitudinal polar modes that screen most lie between 16 and 132 meV. One mean stands for them only roughly.", "Electrons, at H: the conductivity mass is 3.5, and α uses ⟨√m⟩² = 3.1. Summed over the polar modes, α is 3.86, and with a mean phonon of 84 meV the length √(ħ/2mω) is 3.8 Å. The polaron is bound by 342 meV, and its mass is 8.6. So heavy a carrier, with so short a length, may really be a small polaron, which this model doesn't describe. Another valley at a point near k = (0.12, 0.14, 0), 0.10 eV further from the gap, is left out.", "Holes, at Γ: the conductivity mass is 3.7, and α uses ⟨√m⟩² = 3.8, over 2 bands. Summed over the polar modes, α is 4.25, and with a mean phonon of 83 meV the length √(ħ/2mω) is 3.5 Å. The polaron is bound by 377 meV, and its mass is 15. With the band's anisotropy, the coupling adds to the polaron's mass, to first order, as α = 5.87 would in a round band. The bands' mixing, which is left out, would make the polaron heavier. By direction and band, the masses run from about 1.3 to 18 or more, so one mass stands for them only roughly. The polaron's mass counts as no value, since at so strong a coupling it rises steeply with any error in α, and the carrier may trap itself. Many carriers would lie further from the edge than the band was followed, so the conductivity mass and the polaron's mass are rough.", "Each band within 0.12 eV of an edge is calculated out to 0.4 Å⁻¹ from it, and interpolated smoothly between the calculated directions. The conductivity mass is from the carriers' mean squared speed in those bands, by Boltzmann's weights. Their kT is set to two fifths of the phonons' energy, so that a parabolic band's current would be carried at that energy.", "For the coupling and the range of masses, a band is taken as a parabola in each direction, which understates α and the polaron's mass where it flattens further out. Where it doesn't reach the phonons' energy, the parabola is fitted where it comes nearest to that, and is rough. In the coupling, a split-off band counts by its Boltzmann factor at 300 K, or is left out if it's over 0.04 eV away and flat in some direction. A polaron's mass is the conductivity mass times the factor that Feynman's whole solution gives for the ellipsoid that best fits its band."]}, "run_times": {"this_property": ["r²SCAN DFPT Γ-point phonons, permittivity and Born charges with their ground state (21 atoms, 54 k-points, further k-points of its own for the field's response): 44 s on 16 vCPUs (AMD EPYC).", "r²SCAN single point with band energies, 2 runs (21 atoms, 54 k-points): 11 s (bands at 49 k-points) and 16 s (bands at 71 k-points) on 16 vCPUs (AMD EPYC).", "r²SCAN single point with band energies, 4 runs (21 atoms, 54 k-points): from 11 s (bands at 1 k-point) to 17 s (bands at 14 k-points) on 4 vCPUs (AMD EPYC), summing to 57 s.", "r²SCAN single point with band energies (21 atoms, 54 k-points, bands at 169 k-points): 69 s on 4 vCPUs (Intel Xeon).", "Together these used 27 vCPU-minutes."]}}